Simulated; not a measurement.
{"formula": "V2MoCr", "space_group": "R-3m", "property": "Bader charges", "method": {"name": "r²SCAN, with Bader's analysis of the density", "program": "our DFT code", "known_error": "In our tests on over 100 crystals, our DFT code's and VASP's mean charges of an element differed by 0.01 e in the median, and by about 0.3 e at most, in perchlorates, where our DFT code's match a calculation with all the electrons."}, "notes": ["A Bader charge is not an oxidation state: in a salt it's usually smaller, and in an alloy it also counts how the atoms share the space.", "Our own script averages the atoms' charges, and gives any maximum of the density on a bond between two like atoms of a non-metal or metalloid to those atoms.", "Electrons between the atoms, as in an electride, count as an atom's unless the density has a maximum there.", "The remaining notes are on the crystal's structure and ground state.", "r²SCAN puts the magnetic metals Cr, Fe and Co too low in energy beside many of their compounds, so one that has been made can seem unstable, most of all where that element is among its competing phases.", "r²SCAN can give a metal moments that are too large, or that the real one lacks, and can choose the wrong order."], "values": {"mean_charges_e": {"V": 0.56, "Mo": -0.9, "Cr": -0.23}, "mean_basin_volumes_Å3": {"V": 11.1, "Mo": 18.5, "Cr": 13.5}}, "structure": {"cell": {"a": 4.18, "c": 10.752}, "sites": [["V", "6c", 0, 0, 0.2499], ["Mo", "3a", 0, 0, 0], ["Cr", "3b", 0, 0, 0.5]], "relaxed_in": "r²SCAN", "starting_structure": "a calculated one from the Alexandria database"}, "ground_state": {"method": "r²SCAN", "program": "our DFT code", "energy_above_hull_meV_per_atom": 61, "magnetic_order": "antiferromagnetic"}, "notes_on_the_results": {"notes": ["The remaining notes are on the crystal's structure and ground state.", "The crystal's relaxation began in space group Fm-3m with 4 atoms in the primitive cell, and didn't keep that symmetry."]}, "run_times": {"this_property": ["Our DFT code, r²SCAN single point with Bader charges (8 atoms, 864 k-points, spin-polarised): 88 s on 4 vCPUs (AMD EPYC)."]}}